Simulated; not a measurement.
{"material": "amorphous SiO₂/largely crystalline HfO₂ with an oxide layer of 75% Ce and 25% V", "family": "dipole layers between amorphous silica and largely crystalline hafnia", "design": {"dopant": "V", "codopant": "Ce", "share": 75}, "added_cations_1e14_per_cm2": {"Ce": 5.44, "V": 1.81}, "method": "Learned potentials made this structure. NEP89 quenched the two films, and PET-MAD relaxed them, and then, with every mass set to 25 u, melted the middle of the stack at 5000 K, held it at 3200 K for 4.5 ps, cooled it to 1400 K in 9 ps and then to 100 K, and relaxed it. r²SCAN at 500 eV (PAW, Γ point, dipole correction) then relaxed it for up to 12 steps, towards 0.12 eV/Å. Atoms tagged 0 stayed where the potentials put them, and those tagged 2 moved as one body. The undoped stacks' and crystalline oxides' values were calculated beforehand in the DFT code, with the same PAW files. A threshold shift is the vacuum step of a blank, which is the same stack with a layer of HfO₂, less this stack's.", "check_against_measurements": "This method missed its check: for six elements, differences between mean shifts were 0.32 V off, where 0.25 was allowed and predicting no change gives 0.44. That supports a large change's direction, and not its size. The other quantities are unchecked. No measured shift was compared for Ce. No measured shift was compared for V.", "limits": "There is no silicon channel, gate metal or fixed charge, and the layer was put at the interface by hand. The potentials have no explicit long-range electrostatics. PET-MAD's energies favour large dipoles more than r²SCAN's do, so it probably exaggerates differences between layers. The slab's free faces can set its gap. The melt's height is fixed by an assumed volume for each oxide, which the added thickness mostly repeats.", "note": "This is one small glass. Its step scatters from glass to glass by 0.6 to 1.2 V, depending on the layer, so only the mean of many is a prediction. A state's shares are as the DFT code divides it among the atoms, and another division would give other shares.", "zero_of_the_shifts": "The blank only adds HfO₂ to HfO₂, which should shift nothing, yet its vacuum step lies 0.26 ± 0.05 V from that of the stack with no layer, for an unknown cause. So the zero of these shifts is unsure by about that much, and those from the blank were mostly more negative than the measured ones.", "threshold_shift_of_all_cells_V": {"mean": -0.461, "standard_error": 0.061, "cells": 122, "mean_from_the_stack_with_no_layer": -0.198}, "r2SCAN": {"vacuum_step_hafnia_less_silica_eV": -1.042, "slab_gap_eV": 0.681, "highest_filled_state_shares": {"O": 0.95, "Si": 0.0, "Hf": 0.04, "Ce": 0.0, "V": 0.0}, "lowest_empty_state_shares": {"O": 0.03, "Si": 0.0, "Hf": 0.0, "Ce": 0.96, "V": 0.0}, "threshold_shift_V": -0.815, "largest_force_left_eV_per_angstrom": 0.101, "dopants": {"Ce": {"effective_coordination_number": 4.55, "oxygen_bond_angstrom": 2.203, "share_of_its_oxygens_on_Si": 0.36, "share_of_its_oxygens_on_Hf": 0.68}, "V": {"effective_coordination_number": 3.93, "oxygen_bond_angstrom": 1.738, "share_of_its_oxygens_on_Si": 0.0, "share_of_its_oxygens_on_Hf": 1.0}}, "Si_O_Si_bridges": 44, "oxygens_on_one_Si": 9, "O_O_bonds": 0}, "structure_from_the_learned_potentials": {"cell_angstrom": [10.5, 10.5, 30.0], "elements": "O O Si O Si O O O O O Si Si O O O O O O O Si O O Si O O O O O Si O O O O Si O Si O Si O O Si O O O Si O O O Si O Si Si Si Si Si O O O O O O O O O Si Si Si Si O Si O Si Hf O O O Hf Hf O O O O O O Hf Hf O O O O O O O O O O O O O O O Hf Hf O O Hf Hf O O Hf Hf O O O Hf O O Hf Hf Hf O Hf O O O O O Hf O O Hf Hf O Hf O O O O Hf Hf O O Hf Hf O O Ce O Ce O O O O O Ce O V O O O O O Ce O V O O Ce Ce", "tags": "0001001101111000001110110011010100000101011001001011111111001111100000001122122121212221211112212222221121111222212211221121211222112111121211121111111111111111111111111", "positions_angstrom": [[3.497, 2.172, 6.451], [4.709, 10.22, 8.778], [0.591, 2.062, 8.813], [7.275, 2.452, 9.371], [2.102, 1.363, 6.461], [1.678, 7.81, 5.353], [0.919, 2.18, 10.41], [5.725, 0.554, 10.904], [9.574, 1.588, 8.469], [8.857, 0.42, 10.553], [6.822, 3.902, 9.908], [8.324, 3.27, 12.388], [5.514, 3.912, 10.881], [1.025, 2.388, 5.796], [9.637, 4.157, 6.544], [4.038, 8.484, 6.005], [7.383, 0.137, 8.42], [5.687, 0.768, 6.611], [4.47, 8.698, 10.772], [4.253, 4.713, 11.559], [9.469, 6.951, 11.029], [10.448, 8.305, 9.086], [4.632, 1.014, 9.768], [8.066, 4.074, 10.963], [1.365, 6.654, 7.734], [8.922, 6.267, 8.165], [0.899, 6.208, 13.259], [2.274, 7.704, 10.01], [2.509, 8.99, 6.111], [7.842, 6.714, 12.813], [2.26, 10.498, 5.586], [2.909, 3.903, 11.101], [4.19, 7.248, 8.382], [8.236, 1.189, 9.288], [9.948, 6.637, 5.818], [6.011, 10.142, 7.752], [7.526, 5.428, 6.124], [3.872, 7.448, 9.982], [5.747, 3.474, 6.526], [4.602, 10.117, 12.988], [4.978, 2.168, 7.066], [9.872, 3.554, 12.763], [1.12, 0.1, 21.016], [4.911, 2.234, 8.709], [9.001, 5.64, 6.673], [7.765, 8.036, 9.932], [5.216, 6.1, 6.486], [1.629, 1.094, 8.01], [2.291, 2.4, 11.284], [0.963, 3.523, 8.173], [7.617, 5.559, 13.908], [9.183, 7.318, 9.448], [3.634, 9.457, 14.125], [5.428, 9.623, 11.67], [8.066, 7.888, 11.624], [4.254, 6.155, 10.846], [7.257, 4.04, 13.378], [8.105, 1.636, 12.573], [6.573, 4.87, 8.579], [2.074, 9.091, 7.664], [10.487, 0.516, 12.88], [3.299, 1.312, 10.604], [2.543, 0.232, 18.888], [10.072, 2.036, 15.56], [9.072, 0.33, 12.143], [6.244, 4.941, 6.972], [4.938, 7.596, 7.014], [1.471, 7.997, 8.659], [6.199, 8.6, 7.286], [1.042, 6.544, 6.135], [1.518, 5.007, 5.851], [0.704, 3.779, 6.571], [9.198, 5.559, 16.746], [10.077, 7.265, 15.91], [6.378, 6.547, 22.832], [9.878, 4.024, 22.642], [9.112, 1.991, 17.278], [8.128, 5.432, 23.124], [8.124, 9.311, 24.578], [8.26, 2.807, 20.744], [6.378, 4.023, 22.64], [8.113, 8.237, 20.14], [2.878, 6.547, 22.833], [7.613, 0.282, 20.833], [4.627, 5.433, 23.124], [1.126, 0.184, 23.11], [8.131, 6.872, 24.644], [3.378, 0.283, 15.06], [9.877, 1.304, 22.824], [2.301, 2.827, 15.569], [8.025, 7.211, 17.526], [10.071, 0.247, 18.051], [4.228, 5.173, 20.845], [4.625, 9.312, 24.581], [4.628, 6.871, 24.647], [0.873, 5.516, 20.752], [6.375, 9.275, 22.628], [4.626, 4.058, 24.593], [9.878, 6.55, 22.822], [4.625, 1.616, 24.638], [9.878, 9.278, 22.626], [6.378, 8.022, 24.214], [9.891, 4.182, 20.374], [8.052, 3.733, 16.855], [2.878, 9.273, 22.627], [4.339, 6.109, 18.997], [0.929, 1.14, 19.397], [2.514, 5.735, 15.407], [5.753, 7.241, 19.949], [1.126, 5.432, 23.122], [9.878, 8.02, 24.209], [1.128, 4.058, 24.594], [1.127, 1.616, 24.64], [3.805, 3.82, 18.535], [2.878, 8.021, 24.215], [2.876, 1.299, 22.822], [4.345, 4.836, 13.199], [9.642, 8.85, 17.144], [9.877, 2.766, 24.222], [6.377, 2.765, 24.22], [3.139, 7.759, 19.467], [4.461, 6.119, 15.028], [8.126, 4.058, 24.596], [8.328, 5.353, 21.036], [2.876, 4.023, 22.639], [5.426, 2.406, 20.233], [4.501, 4.23, 15.992], [4.626, 0.183, 23.108], [1.122, 6.871, 24.644], [6.377, 1.299, 22.826], [6.364, 9.107, 20.444], [3.589, 3.348, 20.572], [8.127, 1.616, 24.642], [2.817, 9.48, 20.476], [0.274, 7.73, 18.567], [4.763, 6.774, 17.043], [0.162, 9.632, 15.546], [1.126, 9.311, 24.58], [2.438, 4.451, 16.906], [8.127, 0.186, 23.109], [9.029, 5.294, 14.696], [4.615, 10.205, 20.986], [7.682, 6.442, 19.512], [2.877, 2.765, 24.218], [6.508, 6.064, 14.968], [1.691, 2.831, 20.266], [1.111, 0.855, 14.661], [6.243, 5.09, 18.674], [6.186, 8.598, 16.775], [9.335, 5.31, 18.786], [4.436, 8.202, 14.79], [6.672, 8.75, 12.074], [10.139, 2.758, 18.771], [5.885, 9.555, 18.504], [5.919, 3.34, 17.554], [2.138, 9.052, 13.646], [1.328, 6.968, 19.663], [2.225, 2.247, 12.914], [2.279, 5.768, 18.46], [5.628, 1.854, 15.903], [7.37, 1.689, 18.49], [0.426, 4.562, 16.542], [0.187, 8.013, 13.837], [8.986, 9.155, 12.408], [7.086, 1.798, 20.214], [7.949, 9.664, 16.442], [1.281, 8.027, 20.925], [0.664, 4.355, 14.169], [4.293, 2.4, 14.53]]}, "structure_after_r2SCAN": {"cell_angstrom": [10.5, 10.5, 30.0], "elements": "O O Si O Si O O O O O Si Si O O O O O O O Si O O Si O O O O O Si O O O O Si O Si O Si O O Si O O O Si O O O Si O Si Si Si Si Si O O O O O O O O O Si Si Si Si O Si O Si Hf O O O Hf Hf O O O O O O Hf Hf O O O O O O O O O O O O O O O Hf Hf O O Hf Hf O O Hf Hf O O O Hf O O Hf Hf Hf O Hf O O O O O Hf O O Hf Hf O Hf O O O O Hf Hf O O Hf Hf O O Ce O Ce O O O O O Ce O V O O O O O Ce O V O O Ce Ce", "tags": "0001001101111000001110110011010100000101011001001011111111001111100000001122122121212221211112212222221121111222212211221121211222112111121211121111111111111111111111111", "positions_angstrom": [[3.497, 2.172, 6.451], [4.709, 10.22, 8.778], [0.591, 2.062, 8.813], [7.277, 2.456, 9.313], [2.102, 1.363, 6.461], [1.678, 7.81, 5.353], [0.93, 2.193, 10.401], [5.798, 0.623, 10.814], [9.574, 1.588, 8.469], [8.866, 0.404, 10.546], [6.876, 3.897, 9.889], [8.392, 3.165, 12.37], [5.568, 3.93, 10.861], [1.025, 2.388, 5.796], [9.637, 4.157, 6.544], [4.038, 8.484, 6.005], [7.383, 0.137, 8.42], [5.687, 0.768, 6.611], [4.471, 8.753, 10.809], [4.289, 4.751, 11.45], [9.402, 6.933, 11.005], [10.448, 8.305, 9.086], [4.64, 1.024, 9.736], [8.149, 3.969, 10.941], [1.365, 6.654, 7.734], [8.922, 6.267, 8.165], [1.051, 6.432, 12.984], [2.289, 7.753, 10.011], [2.509, 8.99, 6.111], [7.397, 6.564, 12.406], [2.26, 10.498, 5.586], [2.951, 3.927, 10.986], [4.19, 7.248, 8.382], [8.236, 1.189, 9.288], [9.948, 6.637, 5.818], [6.011, 10.142, 7.752], [7.526, 5.428, 6.124], [3.886, 7.515, 9.97], [5.747, 3.474, 6.526], [4.675, 10.388, 12.897], [4.978, 2.168, 7.066], [9.948, 3.409, 12.74], [1.255, 0.541, 20.65], [4.911, 2.234, 8.709], [9.001, 5.64, 6.673], [7.75, 8.077, 9.857], [5.216, 6.1, 6.486], [1.629, 1.094, 8.01], [2.325, 2.429, 11.202], [0.963, 3.523, 8.173], [7.585, 5.54, 13.624], [9.172, 7.326, 9.423], [3.714, 9.723, 14.026], [5.458, 9.735, 11.622], [7.978, 7.869, 11.525], [4.294, 6.204, 10.794], [7.299, 3.948, 13.318], [8.145, 1.541, 12.613], [6.573, 4.87, 8.579], [2.074, 9.091, 7.664], [10.526, 0.341, 12.828], [3.32, 1.3, 10.597], [2.658, 0.733, 18.53], [10.061, 2.147, 15.48], [9.081, 0.246, 12.124], [6.244, 4.941, 6.972], [4.938, 7.596, 7.014], [1.471, 7.997, 8.659], [6.199, 8.6, 7.286], [1.042, 6.544, 6.135], [1.518, 5.007, 5.851], [0.704, 3.779, 6.571], [9.13, 5.705, 16.332], [10.006, 7.523, 15.56], [6.486, 6.972, 22.442], [9.986, 4.449, 22.253], [8.911, 1.896, 17.076], [8.235, 5.856, 22.735], [8.231, 9.735, 24.188], [8.202, 3.279, 20.491], [6.485, 4.447, 22.251], [8.212, 8.79, 19.303], [2.985, 6.971, 22.444], [7.737, 0.688, 20.528], [4.735, 5.857, 22.734], [1.234, 0.609, 22.72], [8.238, 7.296, 24.255], [3.407, 0.52, 14.972], [9.984, 1.728, 22.434], [2.321, 3.117, 15.346], [8.019, 7.507, 17.032], [10.203, 0.438, 17.849], [4.313, 5.576, 20.506], [4.732, 9.736, 24.192], [4.735, 7.296, 24.258], [0.946, 5.928, 20.363], [6.482, 9.7, 22.239], [4.733, 4.482, 24.204], [9.985, 6.974, 22.433], [4.733, 2.041, 24.249], [9.985, 9.702, 22.237], [6.486, 8.446, 23.825], [9.951, 4.486, 19.977], [8.068, 3.856, 16.54], [2.985, 9.697, 22.238], [4.468, 6.518, 18.722], [0.969, 1.539, 19.047], [2.628, 6.106, 15.154], [5.924, 7.633, 19.69], [1.234, 5.857, 22.733], [9.985, 8.444, 23.82], [1.236, 4.483, 24.205], [1.234, 2.04, 24.251], [3.844, 4.212, 18.25], [2.985, 8.446, 23.825], [2.984, 1.723, 22.433], [4.343, 4.868, 13.085], [9.672, 9.077, 16.987], [9.985, 3.19, 23.832], [6.484, 3.189, 23.831], [3.293, 8.165, 19.151], [4.591, 6.394, 14.852], [8.233, 4.482, 24.207], [8.48, 5.836, 20.639], [2.983, 4.447, 22.249], [5.318, 2.826, 20.094], [4.49, 4.504, 15.778], [4.733, 0.607, 22.719], [1.23, 7.295, 24.255], [6.484, 1.724, 22.436], [6.494, 9.534, 20.062], [3.534, 3.784, 20.258], [8.234, 2.04, 24.253], [2.945, 9.927, 20.07], [0.337, 7.952, 18.227], [4.937, 7.116, 16.755], [0.351, 9.799, 15.465], [1.233, 9.735, 24.191], [2.464, 4.815, 16.635], [8.234, 0.61, 22.719], [9.109, 5.524, 14.218], [4.755, 10.618, 20.595], [7.796, 6.834, 19.099], [2.984, 3.189, 23.829], [6.625, 6.038, 14.828], [1.57, 3.346, 19.87], [1.113, 1.113, 14.593], [6.359, 5.493, 18.355], [6.276, 9.008, 16.513], [9.368, 5.58, 18.35], [4.609, 8.492, 14.622], [6.694, 8.873, 12.051], [9.922, 2.912, 18.522], [5.755, 9.922, 18.162], [5.977, 3.686, 17.316], [2.28, 9.225, 13.502], [1.457, 7.33, 19.353], [2.244, 2.331, 12.825], [2.416, 6.199, 18.112], [5.669, 2.146, 15.698], [7.204, 2.054, 18.382], [0.46, 4.89, 16.133], [0.322, 8.289, 13.693], [8.957, 9.072, 12.388], [7.003, 2.229, 20.136], [8.073, 10.328, 16.467], [1.387, 8.495, 20.522], [0.78, 4.631, 13.813], [4.296, 2.666, 14.365]]}, "run_times": ["melt and quench of 2 cells with the learned potential PET-MAD, 64 runs (169 atoms): 2,076 to 7,426 s each on 4 vCPUs (AMD EPYC, Intel Xeon).", "r²SCAN relaxation, 126 runs (169 atoms): 527 to 4,284 s each on 16 vCPUs (AMD EPYC, Intel Xeon).", "HSE06 single point, 4 runs (169 atoms): 1,064 to 1,341 s each on 16 vCPUs (AMD EPYC, Intel Xeon).", "r²SCAN relaxation, with no result as it passed its time limit: 21,604 s on 16 vCPUs (Intel Xeon)."]}